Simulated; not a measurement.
{"formula": "YScSe3", "space_group": "C2/m", "property": "band gap", "method": {"name": "HSE06, without phonons or spin–orbit coupling, but for the values that name the coupling", "program": "dft", "known_error": "In our tests on 150 semiconductors to which it gave 1 to 4 eV, HSE06 missed the measured gap by 0.3 eV on average, and was up to about 1 eV too narrow in ionic ones."}, "notes": ["In our tests on 16 gaps under 4 eV, HSE06 with the coupling was 0.2 eV narrower than measured on average, and it can be 1 eV narrower in an ionic crystal.", "Coordinates of k are in the reciprocal axes of the conventional cell."], "values": {"band_gap_eV": 1.44, "gap_type": "indirect", "valence_top_at": "Γ", "conduction_bottom_at": "zone-boundary point k = (0.5, 0.5, −0.5)", "least_direct_gap_eV": 2.2, "least_direct_gap_at": "zone-boundary point k = (0, 1, 0)", "band_gap_with_spin_orbit_eV": 1.35}, "structure": {"cell": {"a": 6.822, "b": 12.063, "c": 6.68, "beta": 109.79}, "sites": [["Y", "4g", 0, 0.3318, 0], ["Sc", "2a", 0, 0, 0], ["Sc", "2d", 0, 0.5, 0.5], ["Se", "4i", 0.25, 0, 0.743], ["Se", "8j", 0.244, 0.156, 0.2535]], "relaxed_in": "r²SCAN+rVV10", "starting_structure": "a calculated one from the Alexandria database"}, "ground_state": {"method": "r²SCAN+rVV10", "program": "dft", "energy_above_hull_meV_per_atom": 25, "band_gap_eV": 0.98, "magnetic_order": "none"}, "notes_on_the_results": {"notes": ["The gap with spin–orbit coupling is HSE06's, less the 0.09 eV that the coupling takes from the gap in r²SCAN on this structure."]}, "run_times": {"this_property": ["HSE06 single point (10 atoms, 4×4×4 k-mesh): 23 s on 16 vCPUs (AMD EPYC).", "r²SCAN single point, 2 runs (10 atoms): 8 s (36 k-points) and 21 s (180 k-points) on 4 vCPUs (AMD EPYC).", "r²SCAN single point with band energies, 2 runs (10 atoms, 36 k-points): 13 s (bands at 18 k-points) and 25 s (bands at 68 k-points) on 4 vCPUs (AMD EPYC).", "r²SCAN+SOC single point with band energies (10 atoms, 36 k-points, with a search for the band edges over many further k-points): 12 s on 16 vCPUs (AMD EPYC).", "Together these used 14 vCPU-minutes.", "Of these, the runs added for a study of the band edges with spin–orbit coupling (methods run: r²SCAN, r²SCAN+SOC) used 7.7 vCPU-minutes.", "A calculation may also rest on runs that weren't added for it."]}}